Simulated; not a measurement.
{"series": "Interstitials in monolayer WTe₂", "what_changes": "what is put in", "about": "These values are gathered from the members' own records, and the series may have further members that aren't given here. A pair of members is compared in the methods that have both. The methods disagree on it if two put it in opposite orders, each by more than any stated margin, and it's otherwise too close to tell if one is within that margin. Signs are counted likewise. A percentage is null where the mean size is within the margin. Agreement between methods doesn't show that they're right.", "quantities": [{"quantity": "the neutral defect's formation energy, with every element from its own phase, in eV", "methods_and_checks": ["Plane-wave DFT, of single defects or pairs in free-standing monolayers, in cells of 72 to 252 sites at Γ, with no spin–orbit coupling. Each charge's lowest shape and spin was searched for, and charged cells are corrected to a lone defect. HSE06, r²SCAN+rVV10 and rev-vdW-DF2 are relaxed on their own lattices. The screened hybrid, whose exact exchange follows the sheet's screening, is a single point on HSE06's structure. X_Y is X on a site of Y, v a vacancy, ad an adatom and i an interstitial. The levels missed their lab check, by about 15% of the gap against 12 that were measured on substrates, and ordered those no better than chance. HSE06's type of doping was right in 24 of 26 cases. No formation energy was checked against a measurement."], "members": [{"member": "H_i", "HSE06": 0.7, "r²SCAN+rVV10": 0.7, "rev-vdW-DF2": 0.75}, {"member": "Li_i", "note": "At the charge 0 the same atoms were 1.0 eV lower as another defect, in HSE06, which isn't counted.", "HSE06": 1.39, "r²SCAN+rVV10": 1.42, "rev-vdW-DF2": 1.65}, {"member": "C_i", "HSE06": 2.56, "r²SCAN+rVV10": 2.48, "rev-vdW-DF2": 2.26}, {"member": "O_i", "HSE06": -0.63, "r²SCAN+rVV10": -1.12, "rev-vdW-DF2": -1.25}, {"member": "Ti_i", "HSE06": 0.39, "r²SCAN+rVV10": 0.42, "rev-vdW-DF2": 0.6}, {"member": "Ni_i", "note": "Its reservoir is a metal that HSE06 suits poorly.", "HSE06": 0.72, "r²SCAN+rVV10": 0.68, "rev-vdW-DF2": 0.64}, {"member": "Te_i", "note": "At the charge 0 the same atoms were 2.4 eV lower as another defect, in HSE06, which isn't counted.", "HSE06": 3.56, "r²SCAN+rVV10": 3.52, "rev-vdW-DF2": 3.51}, {"member": "W_i", "HSE06": 2.34, "r²SCAN+rVV10": 2.43, "rev-vdW-DF2": 2.46}], "agreement": {"margin": 0.1, "all methods": {"on_each_member's_sign": {"agree": 8, "disagree": 0}, "on_each_pair's_order": {"agree": 25, "disagree": 1, "too_close_to_tell": 2}}, "r²SCAN+rVV10 against HSE06": {"on_each_member's_sign": {"agree": 8, "disagree": 0}, "on_each_pair's_order": {"agree": 26, "disagree": 0, "too_close_to_tell": 2}, "mean_difference": -0.0625, "mean_absolute_difference_as_percent_of_the_mean_size": 6.5, "mean_absolute_difference_in_changes_between_members_as_percent_of_their_mean_size": 10.6}, "rev-vdW-DF2 against HSE06": {"on_each_member's_sign": {"agree": 8, "disagree": 0}, "on_each_pair's_order": {"agree": 25, "disagree": 1, "too_close_to_tell": 2}, "mean_difference": -0.0513, "mean_absolute_difference_as_percent_of_the_mean_size": 13.8, "mean_absolute_difference_in_changes_between_members_as_percent_of_their_mean_size": 20.6}}}, {"quantity": "the (+1/0) level, in eV above the middle of each method's own gap", "methods_and_checks": ["Plane-wave DFT, of single defects or pairs in free-standing monolayers, in cells of 72 to 252 sites at Γ, with no spin–orbit coupling. Each charge's lowest shape and spin was searched for, and charged cells are corrected to a lone defect. HSE06, r²SCAN+rVV10 and rev-vdW-DF2 are relaxed on their own lattices. The screened hybrid, whose exact exchange follows the sheet's screening, is a single point on HSE06's structure. X_Y is X on a site of Y, v a vacancy, ad an adatom and i an interstitial. The levels missed their lab check, by about 15% of the gap against 12 that were measured on substrates, and ordered those no better than chance. HSE06's type of doping was right in 24 of 26 cases. No formation energy was checked against a measurement."], "members": [{"member": "H_i", "note": "HSE06's gap is 1.53 eV.", "HSE06": 0.04, "screened hybrid": 0.09, "r²SCAN+rVV10": 0.09, "rev-vdW-DF2": 0.16}, {"member": "Li_i", "note": "HSE06's gap is 1.53 eV. At the charge +1 the same atoms were 1.9 eV lower as another defect, in r²SCAN+rVV10's rough search, which isn't counted. At the charge 0 the same atoms were 1.0 eV lower as another defect, in HSE06, which isn't counted.", "HSE06": -0.84, "screened hybrid": -0.78, "r²SCAN+rVV10": -0.74, "rev-vdW-DF2": -0.56}, {"member": "C_i", "note": "HSE06's gap is 1.53 eV.", "HSE06": -0.72, "screened hybrid": -0.65, "r²SCAN+rVV10": -0.64, "rev-vdW-DF2": -0.64}, {"member": "O_i", "note": "HSE06's gap is 1.53 eV.", "HSE06": -1.05, "screened hybrid": -0.98}, {"member": "Ti_i", "note": "HSE06's gap is 1.53 eV.", "HSE06": -0.8, "screened hybrid": -0.72, "r²SCAN+rVV10": -0.7, "rev-vdW-DF2": -0.68}, {"member": "Ni_i", "note": "HSE06's gap is 1.53 eV.", "HSE06": -0.85, "screened hybrid": -0.82, "r²SCAN+rVV10": -0.79, "rev-vdW-DF2": -0.77}, {"member": "Te_i", "note": "HSE06's gap is 1.53 eV. At the charge 0 the same atoms were 2.4 eV lower as another defect, in HSE06, which isn't counted.", "HSE06": -0.33, "screened hybrid": -0.28, "r²SCAN+rVV10": -0.27, "rev-vdW-DF2": -0.18}, {"member": "W_i", "note": "HSE06's gap is 1.53 eV.", "HSE06": -0.46, "screened hybrid": -0.41, "r²SCAN+rVV10": -0.42, "rev-vdW-DF2": -0.46}], "agreement": {"margin": 0.1, "all methods": {"on_each_member's_sign": {"agree": 7, "disagree": 0, "too_close_to_tell": 1}, "on_each_pair's_order": {"agree": 22, "disagree": 0, "too_close_to_tell": 6}}, "screened hybrid against HSE06": {"on_each_member's_sign": {"agree": 7, "disagree": 0, "too_close_to_tell": 1}, "on_each_pair's_order": {"agree": 24, "disagree": 0, "too_close_to_tell": 4}, "mean_difference": 0.0575, "mean_absolute_difference_as_percent_of_the_mean_size": 9.0, "mean_absolute_difference_in_changes_between_members_as_percent_of_their_mean_size": 4.5}, "r²SCAN+rVV10 against HSE06": {"on_each_member's_sign": {"agree": 6, "disagree": 0, "too_close_to_tell": 1}, "on_each_pair's_order": {"agree": 16, "disagree": 0, "too_close_to_tell": 5}, "mean_difference": 0.07, "mean_absolute_difference_as_percent_of_the_mean_size": 12.1, "mean_absolute_difference_in_changes_between_members_as_percent_of_their_mean_size": 7.4}, "rev-vdW-DF2 against HSE06": {"on_each_member's_sign": {"agree": 6, "disagree": 0, "too_close_to_tell": 1}, "on_each_pair's_order": {"agree": 15, "disagree": 0, "too_close_to_tell": 6}, "mean_difference": 0.119, "mean_absolute_difference_as_percent_of_the_mean_size": 20.5, "mean_absolute_difference_in_changes_between_members_as_percent_of_their_mean_size": 25.3}}}, {"quantity": "the (0/-1) level, in eV above the middle of each method's own gap", "methods_and_checks": ["Plane-wave DFT, of single defects or pairs in free-standing monolayers, in cells of 72 to 252 sites at Γ, with no spin–orbit coupling. Each charge's lowest shape and spin was searched for, and charged cells are corrected to a lone defect. HSE06, r²SCAN+rVV10 and rev-vdW-DF2 are relaxed on their own lattices. The screened hybrid, whose exact exchange follows the sheet's screening, is a single point on HSE06's structure. X_Y is X on a site of Y, v a vacancy, ad an adatom and i an interstitial. The levels missed their lab check, by about 15% of the gap against 12 that were measured on substrates, and ordered those no better than chance. HSE06's type of doping was right in 24 of 26 cases. No formation energy was checked against a measurement."], "members": [{"member": "H_i", "note": "HSE06's gap is 1.53 eV. At the charge -1, r²SCAN+rVV10 has another shape or spin than HSE06, and rev-vdW-DF2 starts from that.", "HSE06": 0.74, "screened hybrid": 0.76, "r²SCAN+rVV10": 0.76, "rev-vdW-DF2": 0.62}, {"member": "Li_i", "note": "HSE06's gap is 1.53 eV. At the charge 0 the same atoms were 1.0 eV lower as another defect, in HSE06, which isn't counted.", "HSE06": 0.47, "screened hybrid": 0.47, "r²SCAN+rVV10": 0.42, "rev-vdW-DF2": 0.26}, {"member": "C_i", "note": "HSE06's gap is 1.53 eV. In HSE06 and the screened hybrid the perfect sheet's own level for trapped electrons is deeper than this one or within 0.2 eV of it, so in this step the defect holds them little better, if at all. At the charge -1 the carrier is lower when spread over the cell in HSE06, where a higher state that holds it is counted. At the charge -1 the same atoms were 0.5 eV lower as another defect, in r²SCAN+rVV10's rough search, which isn't counted. In HSE06 the charge -1 is never the lowest (negative U).", "HSE06": 1.18, "screened hybrid": 1.15, "r²SCAN+rVV10": 1.08, "rev-vdW-DF2": 1.08}, {"member": "O_i", "note": "HSE06's gap is 1.53 eV. In HSE06 and the screened hybrid the perfect sheet's own level for trapped electrons is deeper than this one or within 0.2 eV of it, so in this step the defect holds them little better, if at all.", "HSE06": 0.95, "screened hybrid": 0.96}, {"member": "Ti_i", "note": "HSE06's gap is 1.53 eV.", "HSE06": 0.5, "screened hybrid": 0.55, "r²SCAN+rVV10": 0.54, "rev-vdW-DF2": 0.61}, {"member": "Ni_i", "note": "HSE06's gap is 1.53 eV.", "HSE06": 0.77, "screened hybrid": 0.77, "r²SCAN+rVV10": 0.72}, {"member": "Te_i", "note": "HSE06's gap is 1.53 eV. At the charge 0 the same atoms were 2.4 eV lower as another defect, in HSE06, which isn't counted.", "HSE06": 0.61, "screened hybrid": 0.64, "r²SCAN+rVV10": 0.58, "rev-vdW-DF2": 0.59}, {"member": "W_i", "note": "HSE06's gap is 1.53 eV.", "HSE06": 0.62, "screened hybrid": 0.64, "r²SCAN+rVV10": 0.62, "rev-vdW-DF2": 0.63}], "agreement": {"margin": 0.1, "all methods": {"on_each_member's_sign": {"agree": 8, "disagree": 0}, "on_each_pair's_order": {"agree": 19, "disagree": 0, "too_close_to_tell": 9}}, "screened hybrid against HSE06": {"on_each_member's_sign": {"agree": 8, "disagree": 0}, "on_each_pair's_order": {"agree": 23, "disagree": 0, "too_close_to_tell": 5}, "mean_difference": 0.0125, "mean_absolute_difference_as_percent_of_the_mean_size": 2.7, "mean_absolute_difference_in_changes_between_members_as_percent_of_their_mean_size": 10.0}, "r²SCAN+rVV10 against HSE06": {"on_each_member's_sign": {"agree": 7, "disagree": 0}, "on_each_pair's_order": {"agree": 15, "disagree": 0, "too_close_to_tell": 6}, "mean_difference": -0.0243, "mean_absolute_difference_as_percent_of_the_mean_size": 5.9, "mean_absolute_difference_in_changes_between_members_as_percent_of_their_mean_size": 21.8}, "rev-vdW-DF2 against HSE06": {"on_each_member's_sign": {"agree": 6, "disagree": 0}, "on_each_pair's_order": {"agree": 8, "disagree": 0, "too_close_to_tell": 7}, "mean_difference": -0.055, "mean_absolute_difference_as_percent_of_the_mean_size": 13.8, "mean_absolute_difference_in_changes_between_members_as_percent_of_their_mean_size": 48.4}}}]}